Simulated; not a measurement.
{"formula": "NbSBr3", "space_group": "C2/c", "property": "orbital make-up of the electronic states", "method": {"name": "r²SCAN+rVV10, with Löwdin's projections of the states", "program": "our DFT code", "known_error": "In our tests on 61 crystals, our DFT code and VASP agreed within 0.05 eV on a centre and 1 point on a share nine times in ten, but another choice of orbitals often changes a share by 10 to 60% of itself, and typically moves a centre by 0.1 eV, or by 0.3 for an early metal's d and 0.7 for a metal's p."}, "notes": ["Our DFT code projects the states on free atoms' orbitals, made orthogonal by Löwdin's method, and our own script averages over energy, so counts and shares are approximate.", "A shell's centre is the mean energy of the middle 80% of its filled states, over all its element's atoms, and its marks are the means around their 10% and 90% points. Its count includes its share of the bonds, so a formally empty shell has one too.", "Energies are from the valence-band top, and states are counted down to −17 eV. A shell may have gaps between its marks, so its centre is a mean and needn't be a level. Weight in a distant band can pull a mark far out, and the centre too.", "The shares of the highest filled and the lowest empty state are means over any states that are degenerate with them. Those within 0.3 eV can differ, since a flatter band nearby can outweigh that state.", "The rest of the states lies in shells that aren't named, such as most elements' outer s, or in no orbital, as between the atoms. Most metals' empty p shells aren't projected on, so their neighbours' counts and shares take in part of that weight.", "These states are calculated without spin–orbit coupling, which would split Br 4p."], "caution": "The crystal's structure or ground state is in some doubt; see the notes after the results.", "values": {"filled_shells": {"Nb 4d": {"electrons_per_atom": 3.8, "centre_eV": null, "lower_mark_eV": null, "upper_mark_eV": -0.4}, "S 3p": {"electrons_per_atom": 4.0, "centre_eV": -4.28, "lower_mark_eV": null, "upper_mark_eV": -1.5}, "Br 4p": {"electrons_per_atom": 5.3, "centre_eV": -2.88, "lower_mark_eV": -4.7, "upper_mark_eV": -1.3}}, "shares_within_0.3_eV_of_the_valence_band_top_percent": {"Nb 4d": 55, "Br 4p": 36, "S 3p": 7, "the rest": 2}, "shares_within_0.3_eV_of_the_conduction_band_bottom_percent": {"Nb 4d": 74, "Br 4p": 20, "S 3p": 3, "the rest": 3}, "shares_of_the_highest_filled_state_percent": {"Nb 4d": 56, "Br 4p": 37, "S 3p": 5, "the rest": 2}, "shares_of_the_lowest_empty_state_percent": {"Nb 4d": 81, "Br 4p": 13, "S 3p": 3, "the rest": 3}}, "structure": {"cell": {"a": 6.658, "b": 13.161, "c": 12.736, "beta": 98.81}, "sites": [["Nb", "8f", 0.0728, 0.0627, 0.1525], ["S", "8f", 0.1425, 0.1968, 0.2924], ["Br", "8f", 0.1552, 0.1006, 0.5336], ["Br", "8f", 0.1283, 0.3549, 0.912], ["Br", "8f", 0.2494, 0.05, 0.8062]], "relaxed_in": "r²SCAN+rVV10", "starting_structure": "a calculated one from the Alexandria database"}, "ground_state": {"method": "r²SCAN+rVV10", "program": "our DFT code", "energy_above_hull_meV_per_atom": 21, "magnetic_order": "none"}, "notes_on_the_results": {"notes": ["Part of Nb 4d lies far down, among the s bands, which pull its lower mark down to −9.6 eV, and can pull its centre too, which comes out at −3.33 eV, so neither is given as a value.", "Part of S 3p lies far down, among the s bands, which pull its lower mark down to −7.3 eV, so that isn't given as a value.", "The remaining notes are on the crystal's structure and ground state.", "At its size, the gap in r²SCAN+rVV10 is typically 20 to 40% too narrow, by our tests, and can be under half the real one."]}, "run_times": {"this_property": ["Our DFT code, r²SCAN+rVV10 single point with density of states (20 atoms, 75 k-points, 500-point k-mesh for the density of states): 1.8 min on 16 vCPUs (Intel Xeon)."]}}